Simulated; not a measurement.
{"property": "capture of carriers at a defect's level", "host": "α-quartz SiO₂", "formula": "SiO2", "space_group": "P3_221", "defect": "B on a site of Si next to an interstitial Li", "symbol": "B_Si–Li_i", "level": "(+1/0)", "series": ["Capture at the levels of B_Si–Li_i in α-quartz SiO₂", "Capture at the (+1/0) level of B_Si in α-quartz SiO₂, alone and with a neighbouring defect", "Capture at the (+1/0) level of Li_i in α-quartz SiO₂, alone and with a neighbouring defect"], "method": "Every value is calculated by DFT, and not measured, in our plane-wave PAW DFT code. Each is under its method's name: the screened hybrid HSE06; DD-r²SCAN, which is r²SCAN with a share of 1/ε∞ = 0.417 of unscreened exact exchange; the middle-range hybrid HISS; or plain r²SCAN, whose gap is too narrow. The cell has 144 sites, on r²SCAN's lattice, with one mean-value k-point and smooth cutoffs centred on 510 eV (HSE06 and HISS) and 540 eV (DD-r²SCAN and r²SCAN). Each charge's start came from a search of many sites, shapes and spins in r²SCAN and HSE06, on an earlier build, or from further HSE06 relaxations that bettered it. HSE06 relaxed those starts. To find two states that a downhill path joins, one charge's structure is then given the other charge and relaxed. Each method relaxed both states at those spins, and followed each along the line through the minima, with closed shells kept unpolarised. Lower electronic states were searched for at both minima's structures, and not at the other points. The points take a looser SCF tolerance than the default, which moved a test's energy by under 0.2 meV. Where the carrier leaves its orbital on the defect, the difference of the two curves is extended as a straight line. Levels have Kumagai and Oba's correction (Phys. Rev. B 89, 195205), and count from that method's own band edges. The ions beyond the cell are added, as a second vibration that a point charge displaces, to the relaxation energies, Huang–Rhys factors, light, barriers and cross-sections. Cross-sections follow Alkauskas, Yan and Van de Walle (Phys. Rev. B 90, 075202), on each method's anharmonic curves. All take HSE06's electron–phonon coupling with the bands within 26 meV of the edge, uncorrected for the cell's charge, and a point charge's Sommerfeld factor at HSE06's harmonic mean mass. That analysis is by our own code. There is no spin–orbit coupling, dispersion term, vibrational entropy or narrowing of the gap by vibrations.", "lab_check": {"result": "This kind missed most of the marks that were set before it was compared with measurements. Only its levels passed. The figures are HSE06's, mostly for Si, Ge and GaN, and no gate oxide or silicon nitride was checked.", "levels": "Passed in HSE06 and DD-r²SCAN, and missed in the other two. 55 of 57 were found, and missed by 0.13 eV on average (10% of the gap), and by up to 0.67. DD-r²SCAN's missed by 0.13, HISS's by 0.18 and r²SCAN's by 0.28. Differences within a host missed by 0.14 eV, which is 90% of their mean size, though those over 0.2 eV had the right sign in 93% of pairs. The only three in oxides (Ga₂O₃ and ZnO) were all about 0.4 eV too shallow (34 to 71% of their depth). HSE06's gaps of GaN and AlN are 8% too narrow, and the other hybrids' 5 to 16% too wide. Oxides' gaps may be further off.", "relaxation_energies": "Missed. 20 were too large by 0.17 eV on average (53% of the measured mean), as an offset and not a factor, and the other hybrids' were larger still. In GaN about 0.07 eV of that comes from how the measured ones are defined. Changes within a host were good to 28%, and those over 0.1 eV had the right sign in 96% of pairs. Ten phonon energies were 37% too low, largely as they leave out the ions beyond the cell.", "light": "Missed. All 16 energies were too low, by 0.45 eV on average (17%; DD-r²SCAN's missed by 12% and HISS's by 11%) and by up to 1.3 in ZnO, though changes over 0.2 eV within a host all had the right sign. Ten widths in GaN were within 11% on average, but their order was unreliable.", "cross_sections": "Missed badly. 30 of 44 got a value. The 16 that release under three times their relaxation energy were off by a median factor of 10, and by up to 10⁵. The other 14 were off by a median factor of about 6,000, and by up to 10¹⁰ or more, nearly all too low, as were all 7 at attractive centres.", "barriers": "Missed. The cross-sections' own had a value for only 11, which missed by 0.02 eV on average, or as much as their size. Of the 16 classical barriers on the curves, 8 were under 0.1 eV, and the rest were 0.12 to 2.3 eV. So a high barrier or a small cross-section here doesn't show that the real capture is slow."}, "known_error": "A random sample, of 69 levels of 25 defects, was repeated in HSE06 in a cell about twice as large, at one k-point. In gaps over 2 eV the levels moved by 0.3% of the gap on average, the relaxation energies by 1.5% of their mean and the barriers by 5% of theirs. In narrower gaps those were 1.3%, 7% and 27%, the last mostly in a few cases. Cross-sections typically moved under twofold, but at worst by over 10⁵ (in Ge). By the later, fuller set of those repeats, about one in nine distances between the minima, and one in seven Huang–Rhys factors, moved by 10% or more. Searching 26 crossings in all coordinates changed their barriers by about 20% of their mean, and lowered 5 by over 0.1 eV. In a small cell, VASP's HSE06 repeated 172 sums of the two relaxation energies to 0.3% of their mean in the wider gaps, and to 0.5% in the narrower. In one more it ended in another electronic state, and was 55% higher. A barrier that rests on an extended curve is rough. Searching 61 defects again, with three times the random moves, found a lower state at 7 of their 183 stable charges (4%).", "definitions": "Q is the mass-weighted distance along the straight line from the higher charge's minimum (x = 0) to the lower's (x = 1). A charge's relaxation energy is its energy at the other's structure above its own minimum. Its phonon energy is from the cell's curvature along Q about that minimum, and its Huang–Rhys factor counts the phonons in its relaxation. A barrier on the curves is the least classical energy at which the two states meet, with the carrier at its band's edge. Tunnelling or a crossing off the line can make a real activation energy far lower, and a repulsive centre's field adds to it. Marcus's is (released − λ)²/4λ, for the mean relaxation energy λ, where the two are within twofold. A capture is inverted if it releases more than the final charge's relaxation energy. Light's energies are vertical ones, between the level and that band's edge. They're given where they lie in the gap and both charges keep the carrier on the defect, and don't show that it glows. A width is at half height, for a Gaussian. It takes one vibration along the line for all those in the cell, and so is narrower than they would give wherever soft and stiff ones both take part. A cross-section is for direct capture by many phonons alone, into one final structure, and is the coefficient over √(3kT/m), with the density-of-states mass. It leaves out capture through excited or hydrogen-like states, other vibrations, Auger capture and light, so a real one can be far larger. The carrier is taken to be in its band, though many oxides trap holes by themselves. A host's atom between the sites, with an empty site beside it, has sometimes just swung aside by about 1 Å, with its bonds whole. A small v is a vacancy.", "notes_with_values_in_HSE06_unless_they_name_another_method": ["Some of these results are doubtful; see the notes after them."], "band_gap_eV": {"HSE06": 7.82, "DD-r²SCAN": 10.58, "HISS": 8.97, "r²SCAN": 6.61}, "level_above_valence_band_eV": {"HSE06": 0.7, "DD-r²SCAN": 2.56, "HISS": 1.37, "r²SCAN": -0.06}, "distance_between_the_minima_u½Å": {"HSE06": 4.44, "DD-r²SCAN": 4.82, "HISS": 4.65, "r²SCAN": 4.14}, "longest_move_of_an_atom_Å": {"HSE06": 0.58, "DD-r²SCAN": 0.59, "HISS": 0.58, "r²SCAN": 0.57}, "part_of_each_relaxation_energy_from_ions_beyond_the_cell_eV": 0.33, "states": [{"charge": 1, "net_spin_μB": 1, "structure_in_HSE06": "One Li lies between the sites, with 4 O at 1.91 to 2.08 Å. One B lies 0.65 Å from a 4-fold site of Si, with 3 O at 1.35 to 1.41 Å. Those two atoms are 2.73 Å apart.", "relaxation_is_a_rough_one_from_an_extended_curve_in": "r²SCAN", "relaxation_energy_eV": {"HSE06": 0.94, "DD-r²SCAN": 1.75, "HISS": 1.47, "r²SCAN": 1.09}, "phonon_energy_meV": {"HSE06": 30, "DD-r²SCAN": 30, "HISS": 30, "r²SCAN": 28}, "Huang_Rhys_factor": {"HSE06": 23.0, "DD-r²SCAN": 50.0, "HISS": 40.0, "r²SCAN": 29.0}}, {"charge": 0, "net_spin_μB": 0, "structure_in_HSE06": "One Li lies between the sites, with 4 O at 1.85 to 2.05 Å and 1 B at 2.40 Å. One B lies on a 4-fold site of Si, with 4 O at 1.43 to 1.52 Å and 1 Li at 2.40 Å. Those two atoms are 2.40 Å apart.", "relaxation_energy_eV": {"HSE06": 2.24, "DD-r²SCAN": 2.36, "HISS": 2.38, "r²SCAN": 2.01}, "phonon_energy_meV": {"HSE06": 63, "DD-r²SCAN": 62, "HISS": 62, "r²SCAN": 62}, "Huang_Rhys_factor": {"HSE06": 33.0, "DD-r²SCAN": 36.0, "HISS": 35.0, "r²SCAN": 30.0}}], "electron_capture": {"reaction": "B_Si–Li_i(+1) + e⁻ → B_Si–Li_i(0)", "centre": "attractive", "energy_released_eV": {"HSE06": 7.12, "DD-r²SCAN": 8.02, "HISS": 7.61, "r²SCAN": 6.67}, "barrier_on_the_curves_eV": {"HSE06": "over 2.5", "DD-r²SCAN": "over 2.5", "HISS": "over 2.5", "r²SCAN": "over 2.5"}, "Marcus's_barrier_eV": {"DD-r²SCAN": "over 2.5", "HISS": "over 2.5", "r²SCAN": "over 2.5"}, "emitted_light_eV": {"HSE06": 4.88, "DD-r²SCAN": 5.65, "HISS": 5.23, "r²SCAN": 4.65}, "its_width_at_0_K_eV": {"HSE06": 0.59, "DD-r²SCAN": 0.59, "HISS": 0.6, "r²SCAN": 0.59}, "absorbed_light_that_frees_the_carrier_eV": {"DD-r²SCAN": 9.77}, "doubts_on_the_cross_section": "In HSE06 the capture releases over three times its relaxation energy, where one vibration gives far too little, and other routes usually take over. The coupling along the line is very weak, as it is where symmetry forbids it, so other vibrations, or a band just past the edge, may carry the capture. An attractive centre often captures much faster through its hydrogen-like states.", "direct_multiphonon_cross_section_at_300_K_cm²": {"HSE06": "under 1e-24", "DD-r²SCAN": "under 1e-24", "HISS": "under 1e-24", "r²SCAN": "under 1e-24"}, "in_HSE06": {"coupling_eV_per_u½Å": 0.0003, "coupling_taken_at": "B_Si–Li_i(+1)", "Sommerfeld_factor_at_300_K": 25.0}}, "hole_capture": {"reaction": "B_Si–Li_i(0) + h⁺ → B_Si–Li_i(+1)", "centre": "neutral", "energy_released_eV": {"HSE06": 0.7, "DD-r²SCAN": 2.56, "HISS": 1.37, "r²SCAN": -0.06}, "barrier_rests_on_an_extended_curve_in": "HSE06, DD-r²SCAN, HISS and r²SCAN", "barrier_on_the_curves_eV": {"HSE06": "0.1 to 0.2, by where the extension begins", "DD-r²SCAN": 0.04, "HISS": 0.09}, "Marcus's_barrier_eV": {"DD-r²SCAN": 0.03, "HISS": 0.04, "r²SCAN": 0.42}, "emitted_light_eV": {"DD-r²SCAN": 0.81}, "absorbed_light_that_frees_the_carrier_eV": {"HSE06": 2.94, "DD-r²SCAN": 4.93, "HISS": 3.74, "r²SCAN": 1.96}, "direct_multiphonon_cross_section_at_300_K_cm²": {"DD-r²SCAN": 1e-15, "HISS": 2.4e-16, "r²SCAN": 4.2e-23}, "its_range_among_the_hybrids_in_decades": 0.6, "in_HSE06": {"coupling_eV_per_u½Å": 0.005, "coupling_taken_at": "B_Si–Li_i(+1)", "Sommerfeld_factor_at_300_K": 1.0}}, "agreement_between_methods": {"the_level_lies": {"in the gap's lower half": "HSE06, DD-r²SCAN and HISS", "outside the gap": "r²SCAN"}, "the_lower_barrier_on_the_curves_is": {"the hole's": "DD-r²SCAN, HISS and r²SCAN"}, "the_electron's_capture_is": {"inverted": "HSE06, DD-r²SCAN, HISS and r²SCAN"}, "the_hole's_capture_is": {"not inverted": "HSE06, HISS and r²SCAN", "inverted": "DD-r²SCAN"}, "range_of_λ_among_the_hybrids_as_percent_of_its_mean": 25}, "atoms_in_HSE06": {"orbital_that_takes_the_carrier": "By Löwdin's projections at x = 0.4 and one k-point, which can make like atoms differ, it has 78% on O4 (mostly p) and 8% on O7 (mostly p), and 1% on the half of the atoms that is furthest from the defect.", "bonds_and_near_distances_that_change_most_Å_from_+1_to_0": ["O4–B1 2.499 → 1.516", "Li1–B1 2.733 → 2.404", "O3–B1 1.408 → 1.517", "O1–B1 1.347 → 1.434", "O3–Li1 1.940 → 1.853", "O2–B1 1.358 → 1.434"], "columns": "atom | place at x = 0, in Å from the defect's middle | move to x = 1, in Å | moments at x = 0 and 1, in μB | Bader charges likewise", "nearest_atoms": ["Li1 | 0.82 -1.09 -0.03 | 0.06 -0.01 -0.21 | 0.01 0.00 | 0.91 0.90", "B1 | -0.82 1.09 0.03 | 0.49 -0.11 -0.27 | 0.00 0.00 | 2.45 2.46", "O1 | -0.28 1.99 0.89 | 0.06 -0.03 -0.08 | 0.00 0.00 | -1.66 -1.66", "O2 | -1.33 1.46 -1.17 | 0.11 -0.07 -0.12 | 0.01 0.00 | -1.64 -1.66", "O3 | -0.87 -0.26 0.42 | 0.16 -0.10 -0.07 | 0.00 0.00 | -1.67 -1.66", "O4 | 1.38 0.46 -0.98 | -0.35 0.19 0.15 | 0.84 0.00 | -0.91 -1.66", "O5 | 2.27 -2.18 0.86 | -0.01 0.01 -0.04 | 0.00 0.00 | -1.69 -1.69", "O6 | 1.08 -2.77 -1.24 | 0.04 -0.06 -0.07 | 0.00 0.00 | -1.69 -1.69", "Si1 | 2.32 1.17 -2.17 | -0.26 -0.03 0.20 | 0.03 0.00 | 3.34 3.34", "O7 | 3.68 1.41 -1.36 | -0.15 -0.04 0.04 | 0.06 0.00 | -1.64 -1.68"]}, "curves_in_HSE06": {"columns": "x | Q in u½Å | the cell's energy in eV above its own minimum, of B_Si–Li_i(+1) | of B_Si–Li_i(0). Brackets mark a point that the curve leaves out, as one charge's electrons are changing their state there or before it, and a dash one that wasn't obtained.", "points": ["-1.05 | -4.66 | 2.604 | 6.454", "-0.78 | -3.46 | 1.407 | 4.844", "-0.52 | -2.31 | 0.610 | 3.608", "-0.27 | -1.20 | 0.161 | 2.685", "0.00 | 0.00 | 0.000 | 1.909", "0.20 | 0.89 | 0.079 | 1.443", "0.40 | 1.78 | 0.288 | 1.018", "0.60 | 2.66 | 0.546 | 0.603", "0.80 | 3.55 | (0.669) | 0.213", "1.00 | 4.44 | (0.603) | 0.000", "1.18 | 5.24 | (0.928) | 0.375", "1.22 | 5.42 | (1.151) | 0.616", "1.31 | 5.80 | (1.945) | 1.456", "1.38 | 6.12 | (3.123) | 2.679"]}, "host_crystal": {"primitive_cell_Å": ["4.9192 0.0000 0.0000", "-2.4596 4.2602 0.0000", "0.0000 0.0000 5.4160"], "supercell_matrix": [[-2, 1, 0], [-2, -3, 0], [2, 1, 2]], "nearest_image_Å": 13, "means_over_directions_in_r²SCAN": {"optical_permittivity": 2.4, "static_permittivity": 4.5, "mean_longitudinal_optical_phonon_meV": 124}, "masses_of_one_band_and_valley_in_HSE06": {"electron": {"density_of_states": 0.49, "harmonic_mean": 0.49}, "hole": {"density_of_states": 4.2, "harmonic_mean": 3.0}}}, "notes_on_the_results": {"notes_with_values_in_HSE06_unless_they_name_another_method": ["In HSE06, DD-r²SCAN and HISS the carrier changes its orbital on the defect between the minima. The curves keep to one orbital, so barriers beyond that change are less sure.", "In r²SCAN the level lies outside the gap, so one of the two charges would give up its carrier to a band.", "A level that involves a strongly relaxed state can depend on the cell. "]}, "run_times": ["HSE06 relaxation and search for lower electronic states in our DFT code, 3 runs (145 atoms): 18 to 27 s each on one H100.", "HSE06 in our DFT code: both charges' relaxations, the points of both curves, and the searches for lower electronic states (145 atoms): 158 s on one H100.", "HSE06 relaxation of the perfect supercell, and band edges in the primitive cell, in our DFT code (144 atoms): 15 s on one H200.", "HSE06 electron–phonon couplings with the band edges in our DFT code (145 atoms): 95 s on one H100.", "DD-r²SCAN in our DFT code: both charges' relaxations, the points of both curves, and the searches for lower electronic states (145 atoms): 289 s on one H100.", "DD-r²SCAN relaxation of the perfect supercell, and band edges in the primitive cell, in our DFT code (144 atoms): 14 s on one H200.", "HISS in our DFT code: both charges' relaxations, the points of both curves, and the searches for lower electronic states (145 atoms): 264 s on one H100.", "HISS relaxation of the perfect supercell, and band edges in the primitive cell, in our DFT code (144 atoms): 24 s on one H200.", "r²SCAN in our DFT code: both charges' relaxations, the points of both curves, and the searches for lower electronic states (145 atoms): 681 s on 32 vCPUs (AMD EPYC 9755).", "r²SCAN relaxation of the perfect supercell, and band edges in the primitive cell, in our DFT code (144 atoms): 10 s on 32 vCPUs (AMD EPYC)."]}